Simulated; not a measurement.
{"formula": "Y2Ge3", "space_group": "Immm", "property": "relaxed structure and formation energy", "method": {"name": "r²SCAN", "program": "dft", "known_error": "On alloys and other crystals with few anions or none in our tests, it missed measured formation enthalpies by 0.05 eV per atom and volumes by 1.5% on average. Its competing phases and elements may have used one too. Put on one zero, their energies agreed within 0.13 meV per atom in nine of ten, but about one magnetic run in fifty ended in another state."}, "notes": ["A learned potential took the relaxation's first steps, and DFT finished it. No distortion of lower symmetry was looked for, except any that an order of spins or orbitals brings, so the crystal may be unstable against one.", "The hull is built from a list of measured and predicted phases of these elements, in the same method. Most of those were relaxed by a learned potential and then loosely by DFT, which in a few left the potential's cell as it was.", "In our tests the cohesive energies of 22 transition metals missed by 0.4 eV per atom on average, and a compound carries its elements' errors in proportion.", "The states at the Fermi level are averaged over about 0.1 eV.", "A label such as Ge1 counts that element's sites, in the structure's order.", "The formation energy is relative to hcp Y (ferromagnetic in r²SCAN, unlike the real metal; the moments lower it by about 40 meV per atom) and diamond Ge."], "structure": {"cell": {"a": 4.062, "b": 6.418, "c": 8.362}, "sites": [["Y", "4i", 0, 0, 0.2732], ["Ge", "2b", 0, 0.5, 0.5], ["Ge", "4g", 0, 0.3022, 0]], "relaxed_in": "r²SCAN", "before_relaxation": {"source": "a calculated one from the Alexandria database", "space_group": "Immm", "cell": {"a": 4.086, "b": 6.418, "c": 8.405}, "sites": [["Y", "4i", 0, 0, 0.275], ["Ge", "2b", 0, 0.5, 0.5], ["Ge", "4g", 0, 0.3006, 0]]}}, "values": {"formation_energy_eV_per_atom": -0.801, "energy_above_hull_meV_per_atom": 25, "cohesive_energy_eV_per_atom": 4.78, "band_gap_eV": 0.0, "states_at_fermi_level_per_eV_per_atom": 0.32, "unenhanced_sommerfeld_coefficient_mJ_per_K2_per_mol_of_atoms": 0.76, "density_g_per_cm3": 6.03, "volume_Å3_per_atom": 21.8, "magnetic_order": "none", "dimensions_of_bonding": 3, "is_polar": false, "nearest_neighbours_Å": {"Ge–Ge": 2.54, "Y–Ge": 3.0}, "neighbours": {"Y": "8 Ge (2 at 3.00 and 6 at 3.06 Å)", "Ge1": "4 Ge at 2.81 Å and 4 Y at 3.06 Å", "Ge2": "3 Ge (1 at 2.54 and 2 at 2.81 Å) and 6 Y (2 at 3.00 and 4 at 3.06 Å)"}, "shortest_distances_of_other_pairs_Å": {"Y–Y": 3.79}, "lowest_mixture_of_other_formulas": [{"formula": "Y3Ge5", "space_group": "Fdd2", "share_of_atoms": 0.533, "formation_energy_eV_per_atom": -0.774, "structure_is_from": "the Materials Project"}, {"formula": "Y3Ge4", "space_group": "Cmcm", "share_of_atoms": 0.467, "formation_energy_eV_per_atom": -0.868, "structure_is_from": "the Materials Project"}], "energy_above_that_mixture_meV_per_atom": 17}, "notes_on_the_results": {"notes": ["The crystal lies 25 meV per atom above another structure of this formula, one from our own calculations in space group Fmmm. That structure has a formation energy of −0.826 eV per atom and 22.4 Å³ per atom, and is listed with 10 atoms in its primitive cell. On its own mesh of k-points, that structure's gap is zero in r²SCAN.", "The relaxed crystal is itself among the listed phases, one from Alexandria.", "No lower state came from starting with parallel spins."]}, "run_times": {"relaxation_and_ground_state": ["The learned potential PET-MAD, first guess at the structure, which DFT may not use (5 atoms): 37 s on 4 vCPUs (AMD EPYC).", "r²SCAN single point, 5 runs (5 atoms): from 6 s (96 k-points, spin-polarised) to 8 s (288 k-points, spin-polarised, light settings) on 4 vCPUs (Intel Xeon), summing to 33 s.", "r²SCAN relaxation, 2 runs (5 atoms): 7 s (360 k-points, 5 steps) and 26 s (768 k-points, 4 steps) on 4 vCPUs.", "r²SCAN single point with band energies (5 atoms, 576 k-points, bands at 331 k-points): 11 s on 4 vCPUs (AMD EPYC 9R45).", "Together these used 7.6 vCPU-minutes."]}}